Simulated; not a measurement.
{"formula": "SrLa4Al4TiO15", "space_group": "Pmma", "property": "electric field gradients and quadrupole couplings", "method": {"name": "r²SCAN", "program": "dft", "known_error": "In our tests on 74 crystals, 83 quadrupole couplings of various elements lay typically 10% from the measured ones, and within 25% four times in five, though small ones can be far off."}, "notes": ["The gradients are for atoms at rest. Vzz is the tensor's principal value of largest size. A coupling is the size of eQVzz/h, for the isotope's tabulated quadrupole moment Q (Stone, IAEA, INDC(NDS)-0833, 2021). A site's number counts its element's sites in the structure's order.", "The remaining notes are on the crystal's structure and ground state.", "The gap in r²SCAN is typically 20 to 30% too narrow, by our tests."], "caution": "Some of these results are doubtful; see the notes after them.", "structure": {"cell": {"a": 5.381, "b": 3.819, "c": 26.957}, "sites": [["Sr", "2e", 0.25, 0, 0.053], ["La", "2e", 0.25, 0, 0.2522], ["La", "2e", 0.25, 0, 0.4505], ["La", "2e", 0.25, 0, 0.6484], ["La", "2e", 0.25, 0, 0.8455], ["Al", "2f", 0.25, 0.5, 0.1535], ["Al", "2f", 0.25, 0.5, 0.3515], ["Al", "2f", 0.25, 0.5, 0.5495], ["Al", "2f", 0.25, 0.5, 0.7473], ["Ti", "2f", 0.25, 0.5, 0.9479], ["O", "2b", 0, 0.5, 0], ["O", "2d", 0, 0.5, 0.5], ["O", "2e", 0.25, 0, 0.155], ["O", "2e", 0.25, 0, 0.3517], ["O", "2e", 0.25, 0, 0.5495], ["O", "2e", 0.25, 0, 0.7476], ["O", "2e", 0.25, 0, 0.9464], ["O", "4j", -0.0001, 0.5, 0.401], ["O", "4j", -0.0001, 0.5, 0.698], ["O", "4j", 0.0015, 0.5, 0.7971], ["O", "4j", 0.0006, 0.5, 0.8958]], "relaxed_in": "r²SCAN", "starting_structure": "a calculated one from the Materials Project"}, "values": {"sites": {"Sr": {"Vzz_1e21_V_per_m2": 1.11, "asymmetry": 0.29, "isotope": "87Sr", "quadrupole_coupling_size_MHz": 8.16, "highest_NQR_line_MHz": 1.35}, "La1": {"Vzz_1e21_V_per_m2": -2.42, "asymmetry": 0.12, "isotope": "139La", "quadrupole_coupling_size_MHz": 12.0, "highest_NQR_line_MHz": 2.58}, "La2": {"Vzz_1e21_V_per_m2": -0.82, "asymmetry": 0.71, "isotope": "139La", "quadrupole_coupling_size_MHz": 4.1, "highest_NQR_line_MHz": 0.832}, "La3": {"Vzz_1e21_V_per_m2": -0.57, "asymmetry": 0.91, "isotope": "139La", "quadrupole_coupling_size_MHz": 2.85, "highest_NQR_line_MHz": 0.556}, "La4": {"Vzz_1e21_V_per_m2": 1.02, "asymmetry": 0.57, "isotope": "139La", "quadrupole_coupling_size_MHz": 5.07, "highest_NQR_line_MHz": 1.05}, "Al1": {"Vzz_1e21_V_per_m2": -0.063, "asymmetry": 0.36, "Vzz_axis": "along a", "isotope": "27Al", "quadrupole_coupling_size_MHz": 0.222, "highest_NQR_line_MHz": 0.065}, "Al2": {"Vzz_1e21_V_per_m2": 0.25, "asymmetry": 0.37, "Vzz_axis": "along b (towards a neighbouring O)", "isotope": "27Al", "quadrupole_coupling_size_MHz": 0.894, "highest_NQR_line_MHz": 0.261}, "Al3": {"Vzz_1e21_V_per_m2": 0.28, "asymmetry": 0.33, "Vzz_axis": "along b (towards a neighbouring O)", "isotope": "27Al", "quadrupole_coupling_size_MHz": 0.981, "highest_NQR_line_MHz": 0.288}, "Al4": {"Vzz_1e21_V_per_m2": 0.33, "asymmetry": 0.2, "Vzz_axis": "along b (towards a neighbouring O)", "isotope": "27Al", "quadrupole_coupling_size_MHz": 1.16, "highest_NQR_line_MHz": 0.344}, "Ti": {"Vzz_1e21_V_per_m2": 1.5, "asymmetry": 0.71, "isotope": "49Ti", "quadrupole_coupling_size_MHz": 8.98, "highest_NQR_line_MHz": 1.82}, "O1": {"Vzz_1e21_V_per_m2": 1.34, "asymmetry": 0.45, "isotope": "17O", "quadrupole_coupling_size_MHz": 0.832, "highest_NQR_line_MHz": 0.241}, "O2": {"Vzz_1e21_V_per_m2": 1.89, "asymmetry": 0.16, "isotope": "17O", "quadrupole_coupling_size_MHz": 1.17, "highest_NQR_line_MHz": 0.35}, "O3": {"Vzz_1e21_V_per_m2": 2.32, "asymmetry": 0.47, "isotope": "17O", "quadrupole_coupling_size_MHz": 1.44, "highest_NQR_line_MHz": 0.415}, "O4": {"Vzz_1e21_V_per_m2": 1.91, "asymmetry": 0.04, "isotope": "17O", "quadrupole_coupling_size_MHz": 1.18, "highest_NQR_line_MHz": 0.354}, "O5": {"Vzz_1e21_V_per_m2": 1.88, "asymmetry": 0.01, "isotope": "17O", "quadrupole_coupling_size_MHz": 1.16, "highest_NQR_line_MHz": 0.349}, "O6": {"Vzz_1e21_V_per_m2": 1.84, "asymmetry": 0.08, "isotope": "17O", "quadrupole_coupling_size_MHz": 1.14, "highest_NQR_line_MHz": 0.342}, "O7": {"Vzz_1e21_V_per_m2": -0.55, "asymmetry": 0.98, "isotope": "17O", "quadrupole_coupling_size_MHz": 0.342, "highest_NQR_line_MHz": 0.091}, "O8": {"Vzz_1e21_V_per_m2": 1.89, "asymmetry": 0.15, "isotope": "17O", "quadrupole_coupling_size_MHz": 1.17, "highest_NQR_line_MHz": 0.349}, "O9": {"Vzz_1e21_V_per_m2": 1.9, "asymmetry": 0.15, "isotope": "17O", "quadrupole_coupling_size_MHz": 1.18, "highest_NQR_line_MHz": 0.352}, "O10": {"Vzz_1e21_V_per_m2": 1.87, "asymmetry": 0.01, "isotope": "17O", "quadrupole_coupling_size_MHz": 1.15, "highest_NQR_line_MHz": 0.346}, "O11": {"Vzz_1e21_V_per_m2": 1.66, "asymmetry": 0.02, "isotope": "17O", "quadrupole_coupling_size_MHz": 1.03, "highest_NQR_line_MHz": 0.308}}}, "ground_state": {"method": "r²SCAN", "program": "dft", "energy_above_hull_meV_per_atom": 7, "magnetic_order": "none"}, "notes_on_the_results": {"notes": ["By Löwdin's projections, Al2's p orbital along the axis of Vzz holds 0.46 electrons, and the two across it 0.46 each on average; Al3's p orbital along the axis of Vzz holds 0.46 electrons, and the two across it 0.46 each on average; Al4's p orbital along the axis of Vzz holds 0.46 electrons, and the two across it 0.46 each on average. These counts move charge from anions to cations, so they compare only between sites with like neighbours, and to about 0.03 electron. In our tests an imbalance of under 0.2 electron followed the gradient poorly.", "Where the asymmetry is near 1, Vzz's sign and axis say little."]}, "run_times": {"this_property": ["r²SCAN single point with electric field gradients (50 atoms, 70 k-points): 18 s on 16 vCPUs (AMD EPYC).", "r²SCAN single point (50 atoms, 70 k-points): 26 s on 16 vCPUs (AMD EPYC).", "Together these used 12 vCPU-minutes."]}}